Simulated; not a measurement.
{"series": "Hyperfine couplings: single H atoms in oxygen vacancies in amorphous In–Ga oxide (In:Ga = 1:5)", "what_changes": "the site", "about": "These values are gathered from the members' own records, and the series may have further members that aren't given here. A pair of members is compared in the methods that have both. The methods disagree on it if two put it in opposite orders, each by more than any stated margin, and it's otherwise too close to tell if one is within that margin. Signs are counted likewise. A percentage is null where the mean size is within the margin. Agreement between methods doesn't show that they're right.", "quantities": [{"quantity": "the standard deviation of the whole ESR pattern at charge 0 (with one electron trapped on metals), in mT", "methods_and_checks": ["Plane-wave PAW DFT in VASP 6.6.1, with the potentials In_d, Ga_d_GW, Zn, O and H, at 450 eV, in a periodic amorphous cell of about 72 metal atoms, made self-consistent at the one k-point (¼, ¼, ¼). Each run begins with a rough one in PBEsol, which in a charged cell gives a BRMIX warning, as it starts from neutral atoms. Every run is a single point at a structure that r²SCAN relaxed in our DFT code, in a cell that a learned potential had quenched. A defect's structure is a minimum from a search about one site. It needn't be the lowest there, nor its charge the stable one. The cell has one defect for about 100 O, and a uniform background cancels any charge. Its O are matched to the perfect film's by the least movement, which also names any vacant site, and a distance from the defect is from the nearest of that site and its H. r²SCAN and LAK are meta-GGAs, and HSE06 is a screened hybrid. A hyperfine coupling, as ESR or ENDOR sees it, is between the cell's one unpaired electron and a nucleus, with the atoms at rest, scalar relativity and no spin–orbit coupling. It has an isotropic (Fermi contact) part and a dipolar one, and its principal values include both. The core's polarisation is included for O, and left out for the metals. The nuclear g-factors are 5.586 for ¹H, −0.758 for ¹⁷O, 1.231 for ¹¹⁵In, 1.344 for ⁶⁹Ga and 0.350 for ⁶⁷Zn, from PySCF's table. An atom's spin is that within its own sphere, so the atoms' spins add up to less than one, and H's small sphere holds only about 37% of a neutral H atom's. The spread is the share of the atoms over which the spin lies, by the participation ratio of their spins' sizes. The pattern's standard deviation is that in field of all the ESR lines together, resolved splittings included, from the couplings of all the cell's In, Ga and H, taken as those isotopes, over all directions, at a g of 2 and in a much greater field. It isn't one line's width, and where one nucleus gives most of it, ESR may see separate lines. In, Ga and Zn count as bonded to O within 2.65, 2.35 and 2.5 Å, and to H within 2.45, 2.2 and 2.25, and H to O within 1.3. Such a form is almost never the stable one, and many sites have none. Of about 2,100, 99% lay over the mean of the two neighbouring charges in HSE06, and a neutral H atom by 1.7 to 3.2 eV. In eight small radicals in r²SCAN, each element's largest principal values were on average within 3% of those of PySCF with all electrons. In another, whose spin lies in a p orbital of O, r²SCAN's isotropic part there was 50% too large, and HSE06's 4%. At a Zn with spin in its d shell, the core's term that is left out can exceed the isotropic coupling. In six defects' cells in r²SCAN, four k-points moved the largest isotropic coupling by at most 3%, though in three the gap closed, so a larger cell, which wasn't tried, might not hold the electron so. LAK's and HSE06's values are at r²SCAN's structure, and would differ at their own. No second code has repeated a film. Against the largest principal values at ten nuclei, of interstitial Zn in ZnSe, H in CaF₂, muonium in MgO and the radicals ZnH, GaO and InO, HSE06's median miss was 5%, with eight within 30%, which passes our bars of 15% and three quarters. r²SCAN's was 5%, and LAK's 6%. But the only Ga and In among them, in GaO and InO, were 46 and 68% too small in HSE06, 30 and 44% in r²SCAN, and 10 and 12% in LAK. We found no measured coupling of a vacancy, or in a film."], "members": [{"member": "cell 1, site 114"}, {"member": "cell 1, site 151", "note": "Its form lies over another that a wider search found at its site."}, {"note": "Its form is shallow in r²SCAN, and may ionise in a larger cell.", "r²SCAN": 80.5, "LAK": 79.5, "HSE06": 81.7}, {"member": "cell 1, site 81", "note": "Its form is shallow in r²SCAN, and may ionise in a larger cell.", "r²SCAN": 131.3, "LAK": 135.6, "HSE06": 133.3}, {"member": "cell 2, site 125", "note": "Its form relaxes to another structure in HSE06.", "r²SCAN": 561.5, "LAK": 571.0, "HSE06": 580.7}, {"member": "cell 2, site 177", "note": "Its form is a separate and much higher structure.", "r²SCAN": 382.2, "LAK": 362.9, "HSE06": 399.2}, {"member": "cell 2, site 98"}, {"member": "cell 3, site 161", "note": "Its form lies over another that a wider search found at its site.", "r²SCAN": 73.3, "LAK": 74.6, "HSE06": 74.5}, {"member": "cell 3, site 167", "note": "Its form is shallow in r²SCAN, and may ionise in a larger cell.", "r²SCAN": 349.1, "LAK": 339.4, "HSE06": 379.2}, {"member": "cell 3, site 95", "note": "Its form lies over another that a wider search found at its site.", "r²SCAN": 185.9, "LAK": 175.1, "HSE06": 192.9}, {"member": "cell 3, site 95, from a later search"}, {"member": "cell 4, site 140", "note": "Its form is shallow in r²SCAN, and may ionise in a larger cell.", "r²SCAN": 103.7, "LAK": 104.7, "HSE06": 106.0}, {"member": "cell 4, site 73", "r²SCAN": 83.0, "LAK": 84.9, "HSE06": 84.7}, {"member": "cell 5, site 119", "note": "Its form is shallow in r²SCAN, and may ionise in a larger cell.", "r²SCAN": 152.8, "LAK": 165.2}, {"member": "cell 5, site 128"}, {"member": "cell 5, site 147"}, {"member": "cell 6, site 127", "note": "Its form is shallow in r²SCAN, and may ionise in a larger cell.", "r²SCAN": 117.9, "LAK": 120.0, "HSE06": 122.3}, {"member": "cell 6, site 141", "note": "Its form is shallow in r²SCAN, and may ionise in a larger cell.", "r²SCAN": 504.2, "LAK": 532.9, "HSE06": 588.6}, {"member": "cell 7, site 80", "note": "Its form is shallow in r²SCAN, and may ionise in a larger cell.", "r²SCAN": 295.9, "LAK": 276.5, "HSE06": 309.8}, {"member": "cell 7, site 85", "r²SCAN": 192.1, "LAK": 182.7, "HSE06": 197.9}, {"member": "cell 7, site 94", "r²SCAN": 107.5, "LAK": 111.2, "HSE06": 110.6}, {"member": "cell 8, site 131"}, {"member": "cell 8, site 93", "note": "Its form lies over another that a wider search found at its site.", "r²SCAN": 259.9, "LAK": 250.4, "HSE06": 274.3}, {"member": "cell 8, site 93, from a later search"}, {"member": "cell 8, site 99", "note": "Its form is a separate and much higher structure.", "r²SCAN": 283.4, "LAK": 269.0, "HSE06": 293.1}]}, {"quantity": "⁶⁹Ga's isotropic coupling at the metal with the most spin at charge 0 (with one electron trapped on metals), in MHz", "methods_and_checks": ["Plane-wave PAW DFT in VASP 6.6.1, with the potentials In_d, Ga_d_GW, Zn, O and H, at 450 eV, in a periodic amorphous cell of about 72 metal atoms, made self-consistent at the one k-point (¼, ¼, ¼). Each run begins with a rough one in PBEsol, which in a charged cell gives a BRMIX warning, as it starts from neutral atoms. Every run is a single point at a structure that r²SCAN relaxed in our DFT code, in a cell that a learned potential had quenched. A defect's structure is a minimum from a search about one site. It needn't be the lowest there, nor its charge the stable one. The cell has one defect for about 100 O, and a uniform background cancels any charge. Its O are matched to the perfect film's by the least movement, which also names any vacant site, and a distance from the defect is from the nearest of that site and its H. r²SCAN and LAK are meta-GGAs, and HSE06 is a screened hybrid. A hyperfine coupling, as ESR or ENDOR sees it, is between the cell's one unpaired electron and a nucleus, with the atoms at rest, scalar relativity and no spin–orbit coupling. It has an isotropic (Fermi contact) part and a dipolar one, and its principal values include both. The core's polarisation is included for O, and left out for the metals. The nuclear g-factors are 5.586 for ¹H, −0.758 for ¹⁷O, 1.231 for ¹¹⁵In, 1.344 for ⁶⁹Ga and 0.350 for ⁶⁷Zn, from PySCF's table. An atom's spin is that within its own sphere, so the atoms' spins add up to less than one, and H's small sphere holds only about 37% of a neutral H atom's. The spread is the share of the atoms over which the spin lies, by the participation ratio of their spins' sizes. The pattern's standard deviation is that in field of all the ESR lines together, resolved splittings included, from the couplings of all the cell's In, Ga and H, taken as those isotopes, over all directions, at a g of 2 and in a much greater field. It isn't one line's width, and where one nucleus gives most of it, ESR may see separate lines. In, Ga and Zn count as bonded to O within 2.65, 2.35 and 2.5 Å, and to H within 2.45, 2.2 and 2.25, and H to O within 1.3. Such a form is almost never the stable one, and many sites have none. Of about 2,100, 99% lay over the mean of the two neighbouring charges in HSE06, and a neutral H atom by 1.7 to 3.2 eV. In eight small radicals in r²SCAN, each element's largest principal values were on average within 3% of those of PySCF with all electrons. In another, whose spin lies in a p orbital of O, r²SCAN's isotropic part there was 50% too large, and HSE06's 4%. At a Zn with spin in its d shell, the core's term that is left out can exceed the isotropic coupling. In six defects' cells in r²SCAN, four k-points moved the largest isotropic coupling by at most 3%, though in three the gap closed, so a larger cell, which wasn't tried, might not hold the electron so. LAK's and HSE06's values are at r²SCAN's structure, and would differ at their own. No second code has repeated a film. Against the largest principal values at ten nuclei, of interstitial Zn in ZnSe, H in CaF₂, muonium in MgO and the radicals ZnH, GaO and InO, HSE06's median miss was 5%, with eight within 30%, which passes our bars of 15% and three quarters. r²SCAN's was 5%, and LAK's 6%. But the only Ga and In among them, in GaO and InO, were 46 and 68% too small in HSE06, 30 and 44% in r²SCAN, and 10 and 12% in LAK. We found no measured coupling of a vacancy, or in a film."], "members": [{"note": "Its form is shallow in r²SCAN, and may ionise in a larger cell.", "r²SCAN": 1911.0, "LAK": 1907.0, "HSE06": 1970.0}, {"member": "cell 1, site 81, Ga 45 (3 O)", "note": "Its form is shallow in r²SCAN, and may ionise in a larger cell.", "r²SCAN": 3268.0, "LAK": 3383.0, "HSE06": 3326.0}, {"member": "cell 2, site 98, Ga 36 (3 O)"}, {"member": "cell 3, site 161, Ga 64 (4 O)", "note": "Its form lies over another that a wider search found at its site.", "r²SCAN": 1765.0, "LAK": 1809.0, "HSE06": 1801.0}, {"member": "cell 3, site 95, Ga 22 (3 O)", "note": "Its form lies over another that a wider search found at its site.", "r²SCAN": 1089.0, "LAK": 1113.0, "HSE06": 1079.0}, {"member": "cell 3, site 95, from a later search, Ga 30 (3 O)"}, {"member": "cell 4, site 140, Ga 48 (3 O)", "note": "Its form is shallow in r²SCAN, and may ionise in a larger cell.", "r²SCAN": 2521.0, "LAK": 2574.0, "HSE06": 2599.0}, {"member": "cell 4, site 73, Ga 30 (3 O)", "r²SCAN": 2032.0, "LAK": 2088.0, "HSE06": 2078.0}, {"member": "cell 5, site 119, Ga 51 (3 O)", "note": "Its form is shallow in r²SCAN, and may ionise in a larger cell.", "r²SCAN": 3756.0, "LAK": 4098.0, "HSE06": 4004.0}, {"member": "cell 6, site 127, Ga 68 (4 O)", "note": "Its form is shallow in r²SCAN, and may ionise in a larger cell.", "r²SCAN": 2878.0, "LAK": 2957.0, "HSE06": 3017.0}, {"member": "cell 7, site 85, Ga 65 (4 O)", "r²SCAN": 2288.0, "LAK": 2347.0, "HSE06": 2272.0}, {"member": "cell 7, site 94, Ga 28 (3 O)", "r²SCAN": 2665.0, "LAK": 2766.0, "HSE06": 2750.0}, {"member": "cell 8, site 93, Ga 21 (3 O)", "note": "Its form lies over another that a wider search found at its site.", "r²SCAN": 1114.0, "LAK": 1191.0, "HSE06": 1122.0}]}, {"quantity": "¹H's isotropic coupling at an H that isn't a hydroxyl's at charge 0 (with one electron trapped on metals), in MHz", "methods_and_checks": ["Plane-wave PAW DFT in VASP 6.6.1, with the potentials In_d, Ga_d_GW, Zn, O and H, at 450 eV, in a periodic amorphous cell of about 72 metal atoms, made self-consistent at the one k-point (¼, ¼, ¼). Each run begins with a rough one in PBEsol, which in a charged cell gives a BRMIX warning, as it starts from neutral atoms. Every run is a single point at a structure that r²SCAN relaxed in our DFT code, in a cell that a learned potential had quenched. A defect's structure is a minimum from a search about one site. It needn't be the lowest there, nor its charge the stable one. The cell has one defect for about 100 O, and a uniform background cancels any charge. Its O are matched to the perfect film's by the least movement, which also names any vacant site, and a distance from the defect is from the nearest of that site and its H. r²SCAN and LAK are meta-GGAs, and HSE06 is a screened hybrid. A hyperfine coupling, as ESR or ENDOR sees it, is between the cell's one unpaired electron and a nucleus, with the atoms at rest, scalar relativity and no spin–orbit coupling. It has an isotropic (Fermi contact) part and a dipolar one, and its principal values include both. The core's polarisation is included for O, and left out for the metals. The nuclear g-factors are 5.586 for ¹H, −0.758 for ¹⁷O, 1.231 for ¹¹⁵In, 1.344 for ⁶⁹Ga and 0.350 for ⁶⁷Zn, from PySCF's table. An atom's spin is that within its own sphere, so the atoms' spins add up to less than one, and H's small sphere holds only about 37% of a neutral H atom's. The spread is the share of the atoms over which the spin lies, by the participation ratio of their spins' sizes. The pattern's standard deviation is that in field of all the ESR lines together, resolved splittings included, from the couplings of all the cell's In, Ga and H, taken as those isotopes, over all directions, at a g of 2 and in a much greater field. It isn't one line's width, and where one nucleus gives most of it, ESR may see separate lines. In, Ga and Zn count as bonded to O within 2.65, 2.35 and 2.5 Å, and to H within 2.45, 2.2 and 2.25, and H to O within 1.3. Such a form is almost never the stable one, and many sites have none. Of about 2,100, 99% lay over the mean of the two neighbouring charges in HSE06, and a neutral H atom by 1.7 to 3.2 eV. In eight small radicals in r²SCAN, each element's largest principal values were on average within 3% of those of PySCF with all electrons. In another, whose spin lies in a p orbital of O, r²SCAN's isotropic part there was 50% too large, and HSE06's 4%. At a Zn with spin in its d shell, the core's term that is left out can exceed the isotropic coupling. In six defects' cells in r²SCAN, four k-points moved the largest isotropic coupling by at most 3%, though in three the gap closed, so a larger cell, which wasn't tried, might not hold the electron so. LAK's and HSE06's values are at r²SCAN's structure, and would differ at their own. No second code has repeated a film. Against the largest principal values at ten nuclei, of interstitial Zn in ZnSe, H in CaF₂, muonium in MgO and the radicals ZnH, GaO and InO, HSE06's median miss was 5%, with eight within 30%, which passes our bars of 15% and three quarters. r²SCAN's was 5%, and LAK's 6%. But the only Ga and In among them, in GaO and InO, were 46 and 68% too small in HSE06, 30 and 44% in r²SCAN, and 10 and 12% in LAK. We found no measured coupling of a vacancy, or in a film."], "members": [{"r²SCAN": 8.0, "LAK": 7.0, "HSE06": 5.0}, {"note": "Its form lies over another that a wider search found at its site.", "r²SCAN": 13.0, "LAK": 11.0, "HSE06": 11.0}, {"note": "Its form is shallow in r²SCAN, and may ionise in a larger cell.", "r²SCAN": 76.0, "LAK": 75.0, "HSE06": 63.0}, {"note": "Its form is shallow in r²SCAN, and may ionise in a larger cell.", "r²SCAN": 55.0, "LAK": 53.0, "HSE06": 47.0}, {"note": "Its form relaxes to another structure in HSE06.", "r²SCAN": 12.0, "LAK": 12.0, "HSE06": 9.0}, {"note": "Its form is a separate and much higher structure.", "r²SCAN": 3.0, "LAK": 3.0, "HSE06": 3.0}, {"r²SCAN": 39.0, "HSE06": 31.0}, {"note": "Its form lies over another that a wider search found at its site.", "r²SCAN": 8.0, "LAK": 6.0, "HSE06": 6.0}, {"note": "Its form is shallow in r²SCAN, and may ionise in a larger cell.", "r²SCAN": 15.0, "LAK": 14.0, "HSE06": 12.0}, {"note": "Its form lies over another that a wider search found at its site.", "r²SCAN": 6.0, "LAK": 6.0, "HSE06": 5.0}, {"r²SCAN": 5.0, "LAK": 4.0, "HSE06": 4.0}, {"note": "Its form is shallow in r²SCAN, and may ionise in a larger cell.", "r²SCAN": 100.0, "LAK": 91.0, "HSE06": 90.0}, {"r²SCAN": 6.0, "LAK": 6.0, "HSE06": 6.0}, {"note": "Its form is shallow in r²SCAN, and may ionise in a larger cell.", "r²SCAN": 75.0, "LAK": 76.0, "HSE06": 65.0}, {"r²SCAN": 285.0, "LAK": 264.0, "HSE06": 261.0}, {"r²SCAN": 85.0, "LAK": 84.0, "HSE06": 76.0}, {"note": "Its form is shallow in r²SCAN, and may ionise in a larger cell.", "r²SCAN": 4.0, "LAK": 3.0, "HSE06": 3.0}, {"note": "Its form is shallow in r²SCAN, and may ionise in a larger cell.", "r²SCAN": 15.0, "LAK": 14.0, "HSE06": 12.0}, {"note": "Its form is shallow in r²SCAN, and may ionise in a larger cell.", "r²SCAN": 85.0, "LAK": 81.0, "HSE06": 76.0}, {"r²SCAN": 70.0, "LAK": 64.0, "HSE06": 61.0}, {"r²SCAN": 4.0, "LAK": 3.0, "HSE06": 3.0}, {"r²SCAN": 12.0, "LAK": 11.0, "HSE06": 10.0}, {"note": "Its form lies over another that a wider search found at its site.", "r²SCAN": 180.0, "LAK": 159.0, "HSE06": 168.0}, {"r²SCAN": 28.0, "HSE06": 23.0}, {"note": "Its form is a separate and much higher structure.", "r²SCAN": 3.0, "LAK": 3.0, "HSE06": 2.0}]}, {"quantity": "¹¹⁵In's isotropic coupling at the metal with the most spin at charge 0 (with one electron trapped on metals), in MHz", "methods_and_checks": ["Plane-wave PAW DFT in VASP 6.6.1, with the potentials In_d, Ga_d_GW, Zn, O and H, at 450 eV, in a periodic amorphous cell of about 72 metal atoms, made self-consistent at the one k-point (¼, ¼, ¼). Each run begins with a rough one in PBEsol, which in a charged cell gives a BRMIX warning, as it starts from neutral atoms. Every run is a single point at a structure that r²SCAN relaxed in our DFT code, in a cell that a learned potential had quenched. A defect's structure is a minimum from a search about one site. It needn't be the lowest there, nor its charge the stable one. The cell has one defect for about 100 O, and a uniform background cancels any charge. Its O are matched to the perfect film's by the least movement, which also names any vacant site, and a distance from the defect is from the nearest of that site and its H. r²SCAN and LAK are meta-GGAs, and HSE06 is a screened hybrid. A hyperfine coupling, as ESR or ENDOR sees it, is between the cell's one unpaired electron and a nucleus, with the atoms at rest, scalar relativity and no spin–orbit coupling. It has an isotropic (Fermi contact) part and a dipolar one, and its principal values include both. The core's polarisation is included for O, and left out for the metals. The nuclear g-factors are 5.586 for ¹H, −0.758 for ¹⁷O, 1.231 for ¹¹⁵In, 1.344 for ⁶⁹Ga and 0.350 for ⁶⁷Zn, from PySCF's table. An atom's spin is that within its own sphere, so the atoms' spins add up to less than one, and H's small sphere holds only about 37% of a neutral H atom's. The spread is the share of the atoms over which the spin lies, by the participation ratio of their spins' sizes. The pattern's standard deviation is that in field of all the ESR lines together, resolved splittings included, from the couplings of all the cell's In, Ga and H, taken as those isotopes, over all directions, at a g of 2 and in a much greater field. It isn't one line's width, and where one nucleus gives most of it, ESR may see separate lines. In, Ga and Zn count as bonded to O within 2.65, 2.35 and 2.5 Å, and to H within 2.45, 2.2 and 2.25, and H to O within 1.3. Such a form is almost never the stable one, and many sites have none. Of about 2,100, 99% lay over the mean of the two neighbouring charges in HSE06, and a neutral H atom by 1.7 to 3.2 eV. In eight small radicals in r²SCAN, each element's largest principal values were on average within 3% of those of PySCF with all electrons. In another, whose spin lies in a p orbital of O, r²SCAN's isotropic part there was 50% too large, and HSE06's 4%. At a Zn with spin in its d shell, the core's term that is left out can exceed the isotropic coupling. In six defects' cells in r²SCAN, four k-points moved the largest isotropic coupling by at most 3%, though in three the gap closed, so a larger cell, which wasn't tried, might not hold the electron so. LAK's and HSE06's values are at r²SCAN's structure, and would differ at their own. No second code has repeated a film. Against the largest principal values at ten nuclei, of interstitial Zn in ZnSe, H in CaF₂, muonium in MgO and the radicals ZnH, GaO and InO, HSE06's median miss was 5%, with eight within 30%, which passes our bars of 15% and three quarters. r²SCAN's was 5%, and LAK's 6%. But the only Ga and In among them, in GaO and InO, were 46 and 68% too small in HSE06, 30 and 44% in r²SCAN, and 10 and 12% in LAK. We found no measured coupling of a vacancy, or in a film."], "members": [{"note": "Its form lies over another that a wider search found at its site.", "r²SCAN": 6465.0, "LAK": 6592.0, "HSE06": 6785.0}, {"member": "cell 2, site 125, In 1 (4 O)", "note": "Its form relaxes to another structure in HSE06.", "r²SCAN": 5469.0, "LAK": 5562.0, "HSE06": 5657.0}, {"member": "cell 2, site 177, In 9 (4 O)", "note": "Its form is a separate and much higher structure.", "r²SCAN": 3716.0, "LAK": 3529.0, "HSE06": 3884.0}, {"member": "cell 3, site 167, In 2 (5 O)", "note": "Its form is shallow in r²SCAN, and may ionise in a larger cell.", "r²SCAN": 3381.0, "LAK": 3289.0, "HSE06": 3681.0}, {"member": "cell 6, site 141, In 4 (4 O)", "note": "Its form is shallow in r²SCAN, and may ionise in a larger cell.", "r²SCAN": 4897.0, "LAK": 5183.0, "HSE06": 5728.0}, {"member": "cell 7, site 80, In 3 (4 O)", "note": "Its form is shallow in r²SCAN, and may ionise in a larger cell.", "r²SCAN": 2867.0, "LAK": 2676.0, "HSE06": 3005.0}, {"member": "cell 8, site 93, from a later search, In 2 (4 O and 1 H)", "r²SCAN": 4606.0, "LAK": 4615.0, "HSE06": 4762.0}, {"member": "cell 8, site 99, In 9 (4 O)", "note": "Its form is a separate and much higher structure.", "r²SCAN": 2754.0, "LAK": 2614.0, "HSE06": 2849.0}], "agreement": {"margin": 10.0, "all methods": {"on_each_member's_sign": {"agree": 8, "disagree": 0}, "on_each_pair's_order": {"agree": 27, "disagree": 1}}, "LAK against r²SCAN": {"on_each_member's_sign": {"agree": 8, "disagree": 0}, "on_each_pair's_order": {"agree": 28, "disagree": 0}, "mean_difference": -11.9, "mean_absolute_difference_as_percent_of_the_mean_size": 3.3, "mean_absolute_difference_in_changes_between_members_as_percent_of_their_mean_size": 12.9}, "HSE06 against r²SCAN": {"on_each_member's_sign": {"agree": 8, "disagree": 0}, "on_each_pair's_order": {"agree": 27, "disagree": 1}, "mean_difference": 274.0, "mean_absolute_difference_as_percent_of_the_mean_size": 6.4, "mean_absolute_difference_in_changes_between_members_as_percent_of_their_mean_size": 14.7}}}]}